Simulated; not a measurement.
{"formula": "Hf2CoIrSb2", "space_group": "Pm", "property": "electric field gradients and quadrupole couplings", "method": {"name": "r²SCAN", "program": "dft", "known_error": "These runs use's own PAW data, which differ from the ground state's."}, "notes": ["The gradients are for atoms at rest. Vzz is the tensor's principal value of largest size. A coupling is the size of eQVzz/h, for the isotope's tabulated quadrupole moment Q (Stone, IAEA, INDC(NDS)-0833, 2021). A site's number counts its element's sites in the structure's order.", "Spin–orbit coupling is left out, which can move the gradients at and beside Hf, Ir and Sb. In our tests it moved some heavy elements' by next to nothing, and Bi's in Bi₂Se₃ by over half.", "The remaining notes are on the crystal's structure and ground state.", "r²SCAN puts the magnetic metals Cr, Fe and Co too low in energy beside many of their compounds, so one that has been made can seem unstable, most of all where that element is among its competing phases.", "With spin–orbit coupling a gap in r²SCAN is usually too narrow, so it needn't be nearer the real one than the gap without."], "caution": "Some of these results are doubtful; see the notes after them.", "values": {"sites": {"Hf1": {"Vzz_1e21_V_per_m2": -0.72, "asymmetry": 0.6, "isotope": "177Hf", "quadrupole_coupling_size_MHz": 58.7, "highest_NQR_line_MHz": 12.1}, "Hf2": {"Vzz_1e21_V_per_m2": 5.51, "asymmetry": 0.51, "isotope": "177Hf", "quadrupole_coupling_size_MHz": 449, "highest_NQR_line_MHz": 93.6}, "Hf3": {"Vzz_1e21_V_per_m2": 4.09, "asymmetry": 0.16, "isotope": "177Hf", "quadrupole_coupling_size_MHz": 333, "highest_NQR_line_MHz": 71.2}, "Hf4": {"Vzz_1e21_V_per_m2": 3.68, "asymmetry": 0.17, "isotope": "177Hf", "quadrupole_coupling_size_MHz": 300, "highest_NQR_line_MHz": 64.1}, "Hf5": {"Vzz_1e21_V_per_m2": 4.82, "asymmetry": 0.65, "isotope": "177Hf", "quadrupole_coupling_size_MHz": 393, "highest_NQR_line_MHz": 80.4}, "Hf6": {"Vzz_1e21_V_per_m2": 4.21, "asymmetry": 0.16, "isotope": "177Hf", "quadrupole_coupling_size_MHz": 343, "highest_NQR_line_MHz": 73.4}, "Hf7": {"Vzz_1e21_V_per_m2": -4.42, "asymmetry": 0.22, "isotope": "177Hf", "quadrupole_coupling_size_MHz": 361, "highest_NQR_line_MHz": 76.9}, "Hf8": {"Vzz_1e21_V_per_m2": 4.45, "asymmetry": 0.99, "isotope": "177Hf", "quadrupole_coupling_size_MHz": 363, "highest_NQR_line_MHz": 69.6}, "Co1": {"Vzz_1e21_V_per_m2": -0.44, "asymmetry": 0.5, "isotope": "59Co", "quadrupole_coupling_size_MHz": 4.49, "highest_NQR_line_MHz": 0.938}, "Co2": {"Vzz_1e21_V_per_m2": -1.52, "asymmetry": 0.15, "isotope": "59Co", "quadrupole_coupling_size_MHz": 15.4, "highest_NQR_line_MHz": 3.3}, "Co3": {"Vzz_1e21_V_per_m2": -0.4, "asymmetry": 0.79, "isotope": "59Co", "quadrupole_coupling_size_MHz": 4.08, "highest_NQR_line_MHz": 0.816}, "Co4": {"Vzz_1e21_V_per_m2": -1.39, "asymmetry": 0.04, "isotope": "59Co", "quadrupole_coupling_size_MHz": 14.1, "highest_NQR_line_MHz": 3.02}, "Ir1": {"Vzz_1e21_V_per_m2": 5.09, "asymmetry": 0.41, "Vzz_axis": "along c (along its bonds to Hf and Sb)", "isotope": "191Ir", "quadrupole_coupling_size_MHz": 100, "highest_NQR_line_MHz": 51.6}, "Ir2": {"Vzz_1e21_V_per_m2": 0.98, "asymmetry": 0.34, "Vzz_axis": "along a", "isotope": "191Ir", "quadrupole_coupling_size_MHz": 19.3, "highest_NQR_line_MHz": 9.83}, "Ir3": {"Vzz_1e21_V_per_m2": -0.8, "asymmetry": 0.71, "Vzz_axis": "along its bonds to Hf and Sb", "isotope": "191Ir", "quadrupole_coupling_size_MHz": 15.7, "highest_NQR_line_MHz": 8.5}, "Ir4": {"Vzz_1e21_V_per_m2": 4.87, "asymmetry": 0.36, "Vzz_axis": "along its bonds to Hf and Sb", "isotope": "191Ir", "quadrupole_coupling_size_MHz": 96.1, "highest_NQR_line_MHz": 49.1}, "Sb1": {"Vzz_1e21_V_per_m2": -0.61, "asymmetry": 0.59, "isotope": "121Sb", "quadrupole_coupling_size_MHz": 7.98, "highest_NQR_line_MHz": 2.26}, "Sb2": {"Vzz_1e21_V_per_m2": 1.97, "asymmetry": 0.68, "isotope": "121Sb", "quadrupole_coupling_size_MHz": 25.9, "highest_NQR_line_MHz": 7.22}, "Sb3": {"Vzz_1e21_V_per_m2": -4.02, "asymmetry": 0.51, "isotope": "121Sb", "quadrupole_coupling_size_MHz": 52.8, "highest_NQR_line_MHz": 15.1}, "Sb4": {"Vzz_1e21_V_per_m2": 2.14, "asymmetry": 0.91, "isotope": "121Sb", "quadrupole_coupling_size_MHz": 28.1, "highest_NQR_line_MHz": 7.55}, "Sb5": {"Vzz_1e21_V_per_m2": -3.35, "asymmetry": 0.86, "isotope": "121Sb", "quadrupole_coupling_size_MHz": 44.0, "highest_NQR_line_MHz": 11.9}, "Sb6": {"Vzz_1e21_V_per_m2": -1.98, "asymmetry": 0.69, "isotope": "121Sb", "quadrupole_coupling_size_MHz": 26.0, "highest_NQR_line_MHz": 7.23}, "Sb7": {"Vzz_1e21_V_per_m2": 1.81, "asymmetry": 0.18, "isotope": "121Sb", "quadrupole_coupling_size_MHz": 23.7, "highest_NQR_line_MHz": 7.08}, "Sb8": {"Vzz_1e21_V_per_m2": 3.14, "asymmetry": 0.23, "isotope": "121Sb", "quadrupole_coupling_size_MHz": 41.2, "highest_NQR_line_MHz": 12.2}}}, "structure": {"cell": {"a": 7.57, "b": 4.362, "c": 14.467, "beta": 99.87}, "sites": [["Hf", "1a", 0, 0, 0], ["Hf", "1a", 0.2432, 0, 0.751], ["Hf", "1a", 0.4921, 0, 0.5025], ["Hf", "1a", 0.7464, 0, 0.2433], ["Hf", "1b", 0.0041, 0.5, 0.5034], ["Hf", "1b", 0.2451, 0.5, 0.2434], ["Hf", "1b", 0.5001, 0.5, 0.0033], ["Hf", "1b", 0.7569, 0.5, 0.755], ["Co", "1a", 0.1851, 0, 0.565], ["Co", "1a", 0.6869, 0, 0.061], ["Co", "1a", 0.9389, 0, 0.8158], ["Co", "1b", 0.1853, 0.5, 0.0604], ["Ir", "1a", 0.4335, 0, 0.31], ["Ir", "1b", 0.4369, 0.5, 0.8148], ["Ir", "1b", 0.6867, 0.5, 0.5655], ["Ir", "1b", 0.9354, 0.5, 0.3107], ["Sb", "1a", 0.1236, 0, 0.3802], ["Sb", "1a", 0.3707, 0, 0.1182], ["Sb", "1a", 0.6342, 0, 0.8793], ["Sb", "1a", 0.8827, 0, 0.6305], ["Sb", "1b", 0.1183, 0.5, 0.8784], ["Sb", "1b", 0.3649, 0.5, 0.6249], ["Sb", "1b", 0.6232, 0.5, 0.3754], ["Sb", "1b", 0.8724, 0.5, 0.1182]], "relaxed_in": "r²SCAN", "starting_structure": "a calculated one from the Open Quantum Materials Database"}, "ground_state": {"method": "r²SCAN", "program": "dft", "energy_above_hull_meV_per_atom": 19, "magnetic_order": "none"}, "notes_on_the_results": {"notes": ["By Löwdin's projections in the DFT code, Ir1's d orbitals hold 8.15 electrons, and dxy + dx²−y² − (dxz + dyz)/2 − dz² is +0.02, with z along the axis of Vzz; Ir2's d orbitals hold 8.14 electrons, and dxy + dx²−y² − (dxz + dyz)/2 − dz² is +0.01, with z along the axis of Vzz; Ir4's d orbitals hold 8.15 electrons, and dxy + dx²−y² − (dxz + dyz)/2 − dz² is +0.02, with z along the axis of Vzz. These counts move charge from anions to cations, so they compare only between sites with like neighbours, and to about 0.03 electron. A positive imbalance makes Vzz more positive, but uneven p orbitals, which aren't counted, often outweigh it.", "The gradient at Ir1, Ir2, Ir3 and Ir4 is less sure than the known error says.", "Where the asymmetry is near 1, Vzz's sign and axis say little.", "The remaining notes are on the crystal's structure and ground state.", "The ground state's band edges weren't searched for again with spin–orbit coupling, so its gap with that may be too wide.", "Without spin–orbit coupling, a narrow gap in r²SCAN of a compound of Sb, Te, Hg or Tl can be too wide as well as too narrow."]}, "run_times": {"this_property": ["r²SCAN single point with electric field gradients (24 atoms, 80 k-points): 4.1 min on 4 vCPUs (Intel Xeon).", "r²SCAN single point (24 atoms, 80 k-points): 62 s on 16 vCPUs (AMD EPYC).", "Together these used 33 vCPU-minutes."]}}